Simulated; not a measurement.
{"fragment": "SiH3", "formula": "SiH3", "covered_by": "CH3*, 6 in the cell, or 5.4 a nm²", "face": "CoSi₂(111)", "about": "Part of a network of reactions for the thermal atomic layer deposition of CoSi2 on itself. The slab was cut from the crystal at rev-vdW-DF2's lattice (a = 5.349 Å), and is 10.7 Å thick, with its lowest 50% of atoms held and Si outermost. In rev-vdW-DF2 it had the lowest surface energy of 18 endings of 9 low-index faces that aren't polar, each in its smallest cell, at chemical potentials midway between those of the film's equilibria with its two neighbouring solids. In rev-vdW-DF2's tests of this slab with Cl, CO and an adatom, a finer k-mesh than the energies' moved an energy of adsorption by up to 0.02 eV (1.6%), a wider cell (where the site was the same) by 0.01 eV (1.2%), and more held layers by 0.09 eV (7.5%), where the percentages are of those energies' mean size.", "method": "Plane-wave PAW DFT in our DFT code. rev-vdW-DF2 made the structures and vibrations, from starts that learned potentials proposed, and r²SCAN+rVV10, optB88-vdW and RPBE are single points on those structures. optB88-vdW is close kin to rev-vdW-DF2, so their agreement shows little. RPBE has no dispersion, so it binds large fragments too weakly, to the slab and to each other. A star marks what is adsorbed. Energies are electronic, with no zero-point energy unless they say so. PET-MAD ran with D3 dispersion. The slab is Co36Si72, with its lowest 54 atoms held, in a cell of 1.12 nm² by 27.5 Å, with a dipole correction. Its k-mesh is 2×2 shifted for structures and 3×3 shifted for energies, which are extrapolated from a Gaussian smearing of 0.2 eV. Each energy had a search for lower electronic states. rev-vdW-DF2's also tested for a magnet, and the other methods have spin only where it found one. In a bond or a structure the slab's atoms are marked (s) and the layer's (l), and z is from the slab's highest atom under the layer alone. Atoms count as bonded within 1.22 times the sum of their covalent radii plus 0.1 Å, and hollows of different stacking aren't told apart. Wavenumbers are with the slab held still, so by the reduced mass the stretch of a bond to one of its atoms is too low, by up to about half where that atom is much the lighter. The layer is held still too, so the stretch of a heavy atom's bond to one of its light atoms can be several times too low. The layer's copies are spectators, and whatever the equation names is added to them. Every structure has that same count, which stay whole on the slab but are arranged anew, and its energy is taken against the layer alone, as its own search arranged it, which needn't be the lowest way. What is added can squeeze the spectators into the rest of a small cell, which can cost more than on a wide face at this coverage. Only a metal atom that is added, bare or in a complex, may bond to spectators, and not if one of its ligands is their like. Any other bond to one counts as another species, and so as another step. Whether such a layer would form, or last at a process's temperature, isn't tested here.", "the_layer_alone_in_rev-vdW-DF2": {"copies_by_their_bonds": {"C to 1 Si": 6}, "it_rebuilds_the_face": "It moves atoms of the slab by up to about 0.9 Å."}, "known_errors": ["Against 9 binding energies of H, O and small molecules on Ru, Rh and Ir, derived from measurements, the mean absolute error was 0.33 eV (29% of the mean size) in rev-vdW-DF2, 0.49 (43%) in r²SCAN+rVV10, 0.33 (29%) in optB88-vdW and 0.29 (25%) in RPBE. In rev-vdW-DF2, all of them were too strong. RPBE's error is mostly that of NH₃ and two alkanes, which it binds too weakly or not at all. In rev-vdW-DF2, 7 differences between them of over 0.2 eV (0.61 on average) were 25% off, and 100% had the right sign. So rev-vdW-DF2 missed our pass mark (0.2 eV and 25%, with differences under 50% off and 85% right in sign). Trends between faces are barely tested. No measured case had a halogen, a precursor or a large ligand, or was on Mo or a compound.", "That check is of clean faces. Among spectators only two values were checked, water's binding among O on Ru and CO's barrier to burning among O on Rh (with 0.44 of a layer, against the measured 0.5), and the mean absolute error was 0.18 eV (20% of the mean size) in rev-vdW-DF2, 0.33 (37%) in r²SCAN+rVV10, 0.18 (21%) in optB88-vdW and 0.27 (30%) in RPBE. These are too few for a pass.", "A lower arrangement may exist. A fragment that is no step's reactant has seldom had such a start.", "Of 161 random states and tops on covered faces, a search twice as long from another seed found one lower by over 0.1 eV for 29 (18%), by 1.12 eV at most, and only a higher one for 25. It found one for 1 of the 2 that had none.", "In 14 random cases with no spin in the narrower cells, VASP's r²SCAN+rVV10 gave the saddles' heights over their two ends within 0.008 eV of this program's on average (1.0% of their mean size), and 0.04 eV at worst."], "search": "The learned potential PET-MAD relaxed 121 starts, and then 64 changes to the lowest. Some were set aside, as it broke up (3 starts); a spectator rose out of contact with the slab (2 starts). Another learned potential relaxed the lowest again. DFT relaxed 5 of the proposed structures.", "reaction": "SiH4(g) → SiH3* + 0.5 H2(g)", "its_energy_eV": {"covered": {"rev-vdW-DF2": -0.72, "r²SCAN+rVV10": -0.77, "optB88-vdW": -0.72, "RPBE": -0.18, "range": "0.59 eV, 99% of their mean size (0.05 eV without RPBE)", "signs": "agree"}, "clean": {"rev-vdW-DF2": -0.88, "r²SCAN+rVV10": -1.02, "optB88-vdW": -0.81, "RPBE": -0.46}}, "rise_from_the_clean_face_eV": {"rev-vdW-DF2": 0.16, "r²SCAN+rVV10": 0.25, "optB88-vdW": 0.09, "RPBE": 0.28, "range": "0.19 eV, 97% of their mean size (0.16 eV without RPBE)", "signs": "agree"}, "in_rev-vdW-DF2": {"bonded": "Si to 1 Co and 1 Si; H to 1 Si", "bonded_on_the_clean_face": "Si to 1 Co and 3 Si", "bonds_to_the_slab_Å": {"Si1–Co(s)": [2.21], "Si1–Si(s)": [2.51], "H4–Si(s)": [1.71]}, "own_bonds_Å": {"Si1–H2": 1.5, "Si1–H3": 1.5, "Si1–H4": 1.72}, "bader_charge_e": -0.2, "bader_charges_e": {"Si1": 1.76, "H2": -0.64, "H3": -0.64, "H4": -0.68}, "work_function_eV": {"the_layer_alone": 4.23, "with_it": 4.19}, "wavenumbers_cm-1": "117 188 302 355 507 524 738 929 1037 1360 2096 2105", "to_the_nearest_spectators_Å": ["H2–H(l) 2.22", "H4–H(l) 2.84", "Si1–H(l) 3.24"], "structure_Å": "Si1 0.00 0.00 1.75; H2 -0.52 1.07 2.67; H3 0.67 -1.00 2.64; H4 -1.49 -0.86 1.69; Co(s) 0.45 0.28 -0.40; Si(s) -1.55 -0.88 -0.02; H(l) -2.32 2.32 2.29; H(l) -4.26 -1.04 2.27; H(l) -0.08 -3.19 2.29"}, "notes_on_the_results": {"doubts": ["SiH3*, with the layer, moves an atom of the slab by about 0.85 Å, so it doesn't simply lie on the face as that was cut."]}, "run_times": ["a search for a fragment's layers with the learned potential PET-MAD (168 atoms): 4,833 s on 16 vCPUs (AMD EPYC).", "anneals by molecular dynamics, and relaxations with a learned potential, and not DFT (132 atoms): 98 s on one shared H100.", "relaxations with a learned potential, and not DFT, 2 runs (132 to 136 atoms): 2 s each on one shared H100.", "rev-vdW-DF2 relaxation of a slab in our DFT code, 10 runs (132 to 136 atoms): 60 to 282 s each on 16 vCPUs (AMD EPYC, Intel Xeon).", "rev-vdW-DF2 single point on a slab in our DFT code, with a search for lower electronic states, 4 runs (132 to 136 atoms): 100 to 379 s each on 16 vCPUs (AMD EPYC, Intel Xeon).", "a search for a fragment's poses with the learned potential PET-MAD (112 atoms): 201 s on 16 vCPUs (AMD EPYC).", "a search for a fragment's poses among spectators with the learned potential PET-MAD (136 atoms): 1,074 s on 16 vCPUs (AMD EPYC).", "r²SCAN+rVV10 single point on a slab in our DFT code, with a search for lower electronic states, 2 runs (132 to 136 atoms): 192 to 306 s each on 16 vCPUs (AMD EPYC, Intel Xeon).", "optB88-vdW single point on a slab in our DFT code, with a search for lower electronic states, 2 runs (132 to 136 atoms): 50 to 188 s each on 16 vCPUs (AMD EPYC, Intel Xeon).", "RPBE single point on a slab in our DFT code, with a search for lower electronic states, 2 runs (132 to 136 atoms): 42 to 43 s each on 16 vCPUs (AMD EPYC).", "rev-vdW-DF2 force constants of an adsorbate by finite differences in our DFT code (136 atoms): 768 s on 16 vCPUs (Intel Xeon)."]}